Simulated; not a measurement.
{"formula": "Pd6Cu2Si", "space_group": "P4_2/mnm", "property": "relaxed structure and formation energy", "method": {"name": "r²SCAN", "program": "dft", "known_error": "On alloys and other crystals with few anions or none in our tests, it missed measured formation enthalpies by 0.05 eV per atom and volumes by 1.5% on average. Its competing phases and elements may have used any of our builds. Put on one zero, their energies agreed within 0.13 meV per atom in nine of ten, but about one magnetic run in fifty ended in another state."}, "notes": ["A learned potential took the relaxation's first steps, and DFT finished it. No distortion of lower symmetry was looked for, except any that an order of spins or orbitals brings, so the crystal may be unstable against one.", "The hull is built from a list of measured and predicted phases of these elements, in the same method. Most of those were relaxed by a learned potential and then loosely by DFT, which in a few left the potential's cell as it was.", "In our tests the cohesive energies of 22 transition metals missed by 0.4 eV per atom on average, and a compound carries its elements' errors in proportion.", "The states at the Fermi level are averaged over about 0.1 eV.", "A label such as Pd1 counts that element's sites, in the structure's order.", "The formation energy is relative to fcc Pd (ferromagnetic in r²SCAN, unlike the real metal; the moments lower that metal by about 10 meV per Pd atom), fcc Cu and diamond Si.", "Our list of phases has no other structure of this formula, so none was compared."], "values": {"formation_energy_eV_per_atom": -0.334, "energy_above_hull_meV_per_atom": 0, "cohesive_energy_eV_per_atom": 4.45, "band_gap_eV": 0.0, "states_at_fermi_level_per_eV_per_atom": 0.3, "unenhanced_sommerfeld_coefficient_mJ_per_K2_per_mol_of_atoms": 0.72, "density_g_per_cm3": 10.61, "volume_Å3_per_atom": 13.81, "magnetic_order": "none", "dimensions_of_bonding": 3, "is_polar": false, "nearest_neighbours_Å": {"Pd–Si": 2.47, "Pd–Cu": 2.55}, "neighbours": {"Pd1": "2 Si at 2.47 Å, 4 Cu (2 at 2.61 and 2 at 2.80 Å) and 7 Pd (2 at 2.75, 1 at 2.77 and 4 at 2.79 Å)", "Pd2": "1 Si at 2.48 Å, 3 Cu (1 at 2.55 and 2 at 2.61 Å) and 8 Pd at 2.75 to 2.90 Å", "Cu": "10 Pd (2 at 2.55, 6 at 2.61 and 2 at 2.80 Å)", "Si": "8 Pd (4 at 2.47 and 4 at 2.48 Å) [cube]"}, "shortest_distances_of_other_pairs_Å": {"Cu–Si": 3.01}, "lowest_mixture_of_other_formulas": [{"formula": "PdCu", "space_group": "Pm-3m", "share_of_atoms": 0.444, "formation_energy_eV_per_atom": -0.124, "structure_is_from": "the Materials Project"}, {"formula": "Pd9Si2", "space_group": "Pnma", "share_of_atoms": 0.407, "formation_energy_eV_per_atom": -0.451, "structure_is_from": "the Materials Project"}, {"formula": "Pd3Si", "space_group": "Pnma", "share_of_atoms": 0.148, "formation_energy_eV_per_atom": -0.608, "structure_is_from": "the Materials Project"}], "energy_above_that_mixture_meV_per_atom": -5}, "structure": {"cell": {"a": 7.804, "c": 4.081}, "sites": [["Pd", "4f", 0.3746, 0.3746, 0], ["Pd", "8i", 0.0272, 0.3165, 0], ["Cu", "4g", 0.2992, 0.7008, 0], ["Si", "2a", 0, 0, 0]], "relaxed_in": "r²SCAN", "before_relaxation": {"source": "a calculated one from the Open Quantum Materials Database", "space_group": "P4_2/mnm", "cell": {"a": 7.884, "c": 4.122}, "sites": [["Pd", "4f", 0.3747, 0.3747, 0], ["Pd", "8i", 0.0273, 0.3169, 0], ["Cu", "4g", 0.2991, 0.7009, 0], ["Si", "2a", 0, 0, 0]]}}, "notes_on_the_results": {"notes": ["The relaxed crystal is itself among the listed phases, one from OQMD.", "No lower state came from starting with parallel spins."]}, "run_times": {"relaxation_and_ground_state": ["The learned potential PET-MAD, first guess at the structure, which DFT may not use (18 atoms): 19 s on 4 vCPUs (AMD EPYC).", "r²SCAN single point, 4 runs (18 atoms): from 16 s (160 k-points, light settings) to 56 s (350 k-points) on 4 vCPUs (Intel Xeon), summing to 1.9 min.", "r²SCAN single point (18 atoms, 160 k-points, spin-polarised, light settings): 13 s on 16 vCPUs (AMD EPYC).", "r²SCAN relaxation (18 atoms, 160 k-points, 6 steps): 31 s on 4 vCPUs (Intel Xeon 6975P-C).", "r²SCAN single point with band energies (18 atoms, 180 k-points, bands at 109 k-points): 58 s on 4 vCPUs (Intel Xeon 6975P-C).", "Together these used 18 vCPU-minutes."]}}